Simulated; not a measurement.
{"formula": "KTi5Se8", "space_group": "C2/m", "property": "magnetic moments under pressure", "method": {"name": "r²SCAN, from cells of slightly less and more volume with the shape and atoms relaxed, at 0 K", "program": "dft", "known_error": "In our tests of r²SCAN on three strongly magnetic metals, the net moment's fall with pressure was within 12% of the measured one in two of them, but three times too small in YFe₂, and in 29 crystals whose d ln m/d ln V was 1 or more, another meta-GGA found no magnetic order in half, and typically differed by a factor of two in the rest."}, "notes": ["The remaining notes are on the crystal's structure and ground state.", "Without a U, r²SCAN can turn an insulating sulfide or selenide with moments into a metal, as r²SCAN did GaV₄S₈ in our tests, though most such metals had no gap in HSE06 either.", "r²SCAN can give a metal moments that are too large, or that the real one lacks, and can choose the wrong order."], "caution": "Some of these results are doubtful; see the notes after them.", "values": {"log_moment_slope_with_log_volume": 1.3, "hydrostatic_bulk_modulus_GPa": 49.8}, "structure": {"cell": {"a": 18.976, "b": 3.656, "c": 9.149, "beta": 104.54}, "sites": [["K", "2a", 0, 0, 0], ["Ti", "2d", 0, 0.5, 0.5], ["Ti", "4i", 0.1545, 0, 0.491], ["Ti", "4i", 0.2088, 0, 0.8522], ["Se", "4i", 0.0737, 0, 0.6704], ["Se", "4i", 0.26, 0, 0.339], ["Se", "4i", 0.3388, 0, 0.0036], ["Se", "4i", 0.4135, 0, 0.6815]], "relaxed_in": "r²SCAN", "starting_structure": "a calculated one from the Materials Project"}, "ground_state": {"method": "r²SCAN", "program": "dft", "energy_above_hull_meV_per_atom": 0, "magnetic_order": "antiferromagnetic", "kind_of_order_is_decided_in_this_method": false}, "notes_on_the_results": {"notes": ["With 2% less and more volume (steps of 0.02 in ln V), and the shape and atoms relaxed, in the same magnetic order, the pressure changes by +1.04 and −0.95 GPa, which is a bulk modulus of 49.8 GPa. Each 1% of volume changes a by 0.36%, b by 0.29% and c by 0.38%, and the angles too.", "The integral of the spin density's size, which is 0.34 μB per atom, changes by −2.75% when squeezed and by +2.44% when stretched, so d ln m/d ln V is 1.30.", "Its elastic constants didn't settle whether the structure is mechanically stable, and these results are for it with its symmetry kept.", "The remaining notes are on the crystal's structure and ground state.", "The magnetic order is undecided, since the lowest states are too close to rank with confidence."]}, "run_times": {"this_property": ["r²SCAN relaxation in a fixed cell, 7 runs (28 atoms, 180 k-points, spin-polarised): from 2.9 min (3 steps) to 5.9 min (7 steps) on 16 vCPUs (Intel Xeon), summing to 27 min."]}}